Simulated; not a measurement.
{"formula": "TiIrSe4", "space_group": "C2/m", "property": "one free layer's structure and bands, and the energy to peel it off the crystal", "method": {"name": "r²SCAN+rVV10", "program": "dft", "known_error": "In our tests its exfoliation energies lay within the wide scatter of measurements for three crystals and 35% under the one measurement for a fourth, and of gapless layers only graphene has been compared, whose work function it put 0.3 eV too low."}, "notes": ["The layer's values leave out spin–orbit coupling.", "The shortest contact between the crystal's layers is Se–Se.", "The layer was relaxed with about 14 Å of vacuum between its images, keeping its symmetry, and wasn't tested for distortions or unstable vibrations. Its cell is converged to about 0.3% by its stress, with any steps made between relaxations in fixed cells.", "The space group and the ground state are the bulk crystal's, as are the sizes of the errors in the later notes, though their warnings about the method hold for the layer too."], "values": {"exfoliation_energy_meV_per_Å2": 23.0, "exfoliation_energy_meV_per_atom": 80, "layer_band_gap_eV": 0.0, "layer_states_at_fermi_level_per_eV_per_atom": 0.62, "layer_work_function_eV": 5.41, "layer_magnetic_order": "none", "layer_thickness_between_outermost_nuclei_Å": 3.16, "layer_strain_when_freed_percent": {"least": -1.0, "greatest": -0.7}, "layer_spacing_in_the_crystal_Å": 6.12, "shortest_contact_between_layers_Å": 3.6}, "structure": {"free_layer": {"layer_group_in_its_standard_setting": "p2/m11", "cell": {"a": 3.566, "b": 5.737, "gamma": 90.0}, "columns": ["element", "x", "y", "height_Å"], "atoms": [["Ti", 0.0, 0.0, 0.0], ["Ir", 0.5, 0.5, 0.0], ["Se", 0.5, 0.1596, -1.581], ["Se", 0.0, 0.6495, -1.528], ["Se", 0.0, 0.3505, 1.528], ["Se", 0.5, 0.8404, 1.581]], "relaxed_in": "r²SCAN+rVV10"}, "bulk_crystal": {"cell": {"a": 13.328, "b": 3.6, "c": 5.78, "beta": 113.37}, "sites": [["Ti", "2a", 0, 0, 0], ["Ir", "2d", 0, 0.5, 0.5], ["Se", "4i", 0.1236, 0, 0.4638], ["Se", "4i", 0.373, 0, 0.0415]], "relaxed_in": "r²SCAN+rVV10", "starting_structure": "a calculated one from the Alexandria database"}}, "ground_state": {"method": "r²SCAN+rVV10", "program": "dft", "energy_above_hull_meV_per_atom": 85, "magnetic_order": "none"}, "run_times": {"this_property": ["r²SCAN+rVV10 single point, 11 runs (6 atoms): from 18 s (150 k-points, spin-polarised, cell with vacuum) to 31 s (1,650 k-points) on 16 vCPUs (AMD EPYC), summing to 4.9 min.", "r²SCAN+rVV10 single point, 2 runs (6 atoms, cell with vacuum): 17 s (160 k-points) and 19 s (150 k-points) on 4 vCPUs (AMD EPYC).", "r²SCAN+rVV10 relaxation in a fixed cell, 4 runs (6 atoms, 150 k-points, cell with vacuum): from 11 s (4 steps) to 16 s (5 steps) on 16 vCPUs (AMD EPYC), summing to 53 s.", "r²SCAN+rVV10 single point with band energies (6 atoms, 160 k-points, bands at 201 k-points, cell with vacuum): 15 s on 16 vCPUs (AMD EPYC).", "Together these used 99 vCPU-minutes."]}}